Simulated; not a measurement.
{"formula": "BiB3S6", "space_group": "P1", "property": "effective masses", "method": {"name": "r²SCAN without spin–orbit coupling or phonons, as the bare bands' conductivity masses, averaged over each edge's carriers at 300 K", "program": "The DFT code and BoltzTraP2 26.3.1", "known_error": "Without spin–orbit coupling, masses in compounds of Tl, Pb, Bi, Po or At can be far off, and in our tests on two lead chalcogenides were about four times the measured ones or more."}, "notes": ["A carrier's mass is the harmonic mean over directions.", "The distance to the next band is the least at one k-point, among the states within 0.1 eV of the edge.", "Spin–orbit coupling on its heavy atoms can change the masses markedly.", "Coordinates of k are in the reciprocal axes of the conventional cell.", "The remaining notes are on the crystal's structure and ground state.", "Without spin–orbit coupling, the gap in r²SCAN of a compound of Pb, Bi or Po can be far wider than the real one, as it is in PbTe and Bi₂Te₃.", "With spin–orbit coupling a gap in r²SCAN is usually too narrow, so it needn't be nearer the real one than the gap without."], "structure": {"cell": {"a": 4.592, "b": 5.481, "c": 7.775, "alpha": 98.65, "beta": 92.38, "gamma": 114.33}, "sites": [["Bi", "1a", 0, 0, 0], ["B", "1a", 0.4475, 0.2428, 0.6632], ["B", "1a", 0.6951, 0.799, 0.5255], ["B", "1a", 1.0014, 0.3789, 0.3986], ["S", "1a", 0.0898, 0.0817, 0.461], ["S", "1a", 0.3509, 0.4125, 0.8664], ["S", "1a", 0.3748, 0.6493, 0.3341], ["S", "1a", 0.5479, 0.9527, 0.723], ["S", "1a", 0.7292, 0.2589, 0.1815], ["S", "1a", 0.8214, 0.5234, 0.5949]], "relaxed_in": "r²SCAN", "starting_structure": "a calculated one from the Open Quantum Materials Database"}, "values": {"electron_mass_mₑ": 0.86, "electron_masses_by_direction_mₑ": {"at 30° from the normal to the bc plane": 0.4, "at 25° from [1−1−1]": 1.4, "at 8° from [11−1]": 3.4}, "electron_density_of_states_mass_mₑ": 1.7, "effective_density_of_conduction_states_at_300_K_per_cm3": 5.4e+19, "conduction_bottom_at": "near k = (0.03, 0.08, 0.35)", "distance_to_the_next_conduction_band_eV": 1.16, "hole_mass_mₑ": 1.3, "hole_masses_by_direction_mₑ": {"at 24° from a": 0.92, "at 14° from [10−1]": 1.4, "at 11° from the normal to the ac plane": 2.0}, "hole_density_of_states_mass_mₑ": 1.9, "effective_density_of_valence_states_at_300_K_per_cm3": 6.6e+19, "valence_top_at": "near k = (−0.4, 0.07, 0.5)", "distance_to_the_next_valence_band_eV": 0.36}, "ground_state": {"method": "r²SCAN", "program": "dft", "energy_above_hull_meV_per_atom": 92, "magnetic_order": "none"}, "run_times": {"this_property": ["r²SCAN single point with band energies, 5 runs (10 atoms, 60 k-points): from 7 s (bands at 169 k-points) to 13 s (bands at 320 k-points) on 16 vCPUs (AMD EPYC), summing to 49 s.", "r²SCAN single point with band energies (10 atoms, 60 k-points, bands at 2 k-points): 10 s on 4 vCPUs (AMD EPYC).", "BoltzTraP2, band interpolation and Boltzmann transport (10 atoms, 3 bands, 666 irreducible k-points): 11 s on 4 vCPUs (AMD EPYC).", "Together these used 14 vCPU-minutes."]}}